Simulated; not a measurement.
{"formula": "MnZrSe4", "space_group": "C2/m", "property": "phonon spectrum", "method": {"name": "harmonic phonons by finite displacements in r²SCAN+rVV10", "program": "The DFT code for the forces and phonopy 4.13 for the interpolation, with our own scripts for the force constants and sums", "known_error": "In our tests on crystals that r²SCAN makes magnetic metals, the highest optical frequency at Γ, without any longitudinal shift, was typically 4% from the measured one and at worst 19% (12 crystals), but it gave a stable ferromagnet (hcp Co) a large imaginary mode in two programs."}, "notes": ["The force constants are from frozen waves at 6 distinct wavevectors, on a superlattice that is at least 7 Å across. The softest waves were calculated again with more k-points.", "The electrons are smeared by 0.15 eV, which weakens any anomaly that comes from the Fermi surface.", "The sums over the modes are given whether or not the crystal survives to each temperature, and leave out anharmonicity, thermal expansion, the electrons' part and the spins' part.", "The k-points can move a metal's low modes far: in our tests a denser mesh raised one by half in one metal, and made a large imaginary one real in another.", "An instability that the Fermi surface causes between the calculated wavevectors could be missed, as could a weak one to a uniform strain.", "The Debye temperature is that of a Debye spectrum with the same mean frequency, and can lie far from the usual one, which rests on the sound waves.", "The dispersion's lines are in the reciprocal axes of the conventional cell, and run from Γ up to the wave that doubles the primitive cell. A point with * is interpolated, which is least sure for the lowest branches, and can make a real mode imaginary. On a superlattice under 10 Å across, a low mode with * can be off by half or more, as one was in our test of HfVGe.", "Wavevectors q are in the reciprocal axes of the conventional cell.", "The remaining notes are on the crystal's structure and ground state.", "Without a U, r²SCAN+rVV10 can turn an insulating sulfide or selenide with moments into a metal, as r²SCAN did GaV₄S₈ in our tests, though most such metals had no gap in HSE06 either.", "r²SCAN+rVV10 can give a metal moments that are too large, or that the real one lacks, and can choose the wrong order."], "caution": "Some of these results are doubtful; see the notes after them.", "structure": {"cell": {"a": 13.603, "b": 3.686, "c": 6.288, "beta": 116.79}, "sites": [["Mn", "2a", 0, 0, 0], ["Zr", "2d", 0, 0.5, 0.5], ["Se", "4i", 0.1274, 0, 0.4416], ["Se", "4i", 0.3776, 0, 0.0262]], "relaxed_in": "r²SCAN+rVV10", "starting_structure": "a calculated one from the Alexandria database"}, "values": {"has_imaginary_modes": false, "highest_frequency_cm-1": 267, "optical_frequencies_at_gamma_cm-1": [61, 72, 90, 123, 125, 127, 155, 159, 173, 189, 196, 196, 207, 249, 265], "frequencies_at_zone_boundary_cm-1": {"q = (1, 0, 0)": [22, 26, 43, 73, 76, 88, 125, 125, 128, 151, 157, 171, 187, 196, 198, 200, 252, 267], "q = (1/2, 1/2, 1/2)": [22, 71, 77, 95, 104, 112, 128, 136, 148, 163, 169, 176, 184, 195, 204, 205, 249, 259], "q = (0, 0, 1/2)": [25, 42, 56, 65, 72, 94, 119, 130, 131, 137, 155, 172, 198, 201, 212, 240, 244, 250], "q = (1, 0, 1/2)": [45, 50, 58, 68, 84, 94, 123, 131, 132, 143, 152, 173, 195, 199, 213, 236, 252, 252], "q = (1/2, 1/2, 0)": [60, 69, 92, 113, 113, 118, 123, 136, 138, 169, 172, 196, 196, 202, 216, 230, 236, 248]}, "dispersion_cm-1": {"(ζ, 0, 0)": {"ζ = 0": [0, 0, 0, 61, 72, 90, 123, 125, 127, 155, 159, 173, 189, 196, 197, 207, 249, 265], "ζ = 1/4*": [8, 10, 17, 63, 73, 90, 124, 125, 127, 154, 158, 172, 189, 196, 196, 206, 250, 265], "ζ = 1/2*": [15, 18, 31, 67, 74, 88, 124, 125, 128, 153, 158, 172, 188, 196, 197, 204, 251, 266], "ζ = 3/4*": [20, 24, 40, 72, 75, 88, 125, 125, 128, 152, 157, 171, 187, 196, 197, 201, 252, 267], "ζ = 1": [22, 26, 43, 73, 76, 88, 125, 125, 128, 151, 157, 171, 187, 196, 198, 200, 252, 267]}, "(0, ζ, 0)": {"ζ = 0": [0, 0, 0, 61, 72, 90, 123, 125, 127, 155, 159, 173, 189, 196, 197, 207, 249, 265], "ζ = 1/4*": [42, 52, 80, 85, 92, 119, 129, 133, 148, 153, 156, 182, 192, 201, 215, 220, 235, 246], "ζ = 1/2*": [60, 69, 92, 113, 114, 117, 123, 135, 138, 170, 172, 196, 196, 202, 216, 230, 236, 248], "ζ = 3/4*": [48, 57, 82, 88, 90, 121, 124, 134, 147, 156, 161, 183, 191, 200, 212, 220, 234, 250], "ζ = 1": [22, 26, 43, 73, 76, 88, 125, 125, 128, 151, 157, 171, 187, 196, 198, 200, 252, 267]}, "(0, 0, ζ)": {"ζ = 0": [0, 0, 0, 61, 72, 90, 123, 125, 127, 155, 159, 173, 189, 196, 197, 207, 249, 265], "ζ = 1/8*": [7, 15, 30, 63, 71, 85, 122, 127, 128, 155, 156, 175, 193, 197, 199, 207, 250, 263], "ζ = 1/4*": [16, 29, 55, 66, 69, 78, 121, 129, 129, 149, 155, 176, 197, 199, 203, 214, 252, 259], "ζ = 3/8*": [22, 38, 59, 67, 68, 87, 119, 130, 131, 141, 155, 174, 198, 201, 208, 229, 250, 253], "ζ = 1/2": [25, 42, 56, 65, 72, 94, 119, 130, 131, 137, 155, 172, 198, 201, 212, 240, 244, 250]}}, "density_of_states": {"bin_width_cm-1": 20, "percent_of_modes": [0, 2, 6, 9, 10, 6, 13, 9, 9, 12, 9, 6, 8, 1]}, "mean_frequency_cm-1": 148, "mean_frequency_by_element_cm-1": {"Mn": 193, "Zr": 136, "Se": 140}, "debye_temperature_of_the_mean_frequency_K": 284, "widest_gap_cm-1": 0, "zero_point_energy_meV_per_atom": 27.5, "vibrational_free_energy_meV_per_atom": {"50 K": 27, "100 K": 22, "200 K": 0, "298 K": -33, "600 K": -177, "1000 K": -428}, "vibrational_entropy_J_per_K_mol_atoms": {"50 K": 4.7, "100 K": 13.6, "200 K": 27.5, "298 K": 36.8, "600 K": 53.8, "1000 K": 66.4}, "isochoric_heat_capacity_J_per_K_mol_atoms": {"50 K": 8.5, "100 K": 17.1, "200 K": 22.4, "298 K": 23.7, "600 K": 24.6, "1000 K": 24.8}, "isochoric_specific_heat_at_298_K_J_per_g_K": 0.308, "mean_on_site_force_constant_N_per_m": {"Mn": 133, "Zr": 128, "Se": 105}, "rms_displacement_along_one_axis_at_298_K_Å": {"Mn": 0.098, "Zr": 0.119, "Se": 0.103}, "rms_displacement_along_one_axis_at_0_K_Å": {"Mn": 0.045, "Zr": 0.045, "Se": 0.044}, "rms_displacement_by_axis_at_298_K_Å": {"Mn": {"a": 0.109, "b": 0.09, "c": 0.091}, "Zr": {"a": 0.122, "b": 0.089, "c": 0.137}, "Se": {"a": 0.11, "b": 0.096, "c": 0.101}}}, "ground_state": {"method": "r²SCAN+rVV10", "program": "dft", "energy_above_hull_meV_per_atom": 81, "magnetic_order": "ferromagnetic"}, "notes_on_the_results": {"notes": ["The zone's boundary is listed only where a wave doubles the cell. The softest mode there has 68% of its kinetic energy on Se, 19% on Zr and 13% on Mn, and moves the atoms mostly along c.", "The spectrum has no gap wider than 6 cm⁻¹.", "The displacements are rough, since they rest on long waves that slide layers, chains or molecules past one another.", "The forces are those of its calculated ferromagnetic order at 0 K."]}, "run_times": {"this_property": ["r²SCAN+rVV10 single point, 85 runs (spin-polarised): from 17 s (6 atoms, 640 k-points) to 3.2 min (12 atoms, 756 k-points) on 16 vCPUs, summing to 2.0 h.", "phonopy, phonon spectrum and thermal properties from given force constants (6 atoms): 2 s on 4 vCPUs (AMD EPYC).", "phonopy, phonon density of states from given force constants (6 atoms): 2 s on 4 vCPUs (AMD EPYC).", "phonopy, phonon dispersion from given force constants (6 atoms): 2 s on 4 vCPUs (AMD EPYC).", "Together these used 32 vCPU-hours."]}}